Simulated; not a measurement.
{"formula": "Mg3HgS4", "space_group": "P-43m", "property": "surface energy and band edges", "of": {"face": "(1 1 0)", "terminations": ["MgHgS2, with Mg2S2 at 2.02 Å beneath it as cut", "Mg2S2, with MgHgS2 at 2.02 Å beneath it as cut"]}, "method": {"name": "r²SCAN on a slab, with HSE06 for the band edges that are marked so", "program": "dft", "known_error": "In our tests on ten faces, ionisation energies were on average 0.4 eV off in HSE06 and 0.8 in r²SCAN, and up to 1.1 and 1.7 too low (MgO), and seven faces' affinities 0.3 and 0.4 eV off on average, and up to 0.9 and 1.2; the surface energy is untested."}, "notes": ["The band edges are the crystal's own, and leave out the face's states in the gap, which either side may hold.", "The cut breaks 6.5 Mg–S (2.45 Å) and 2.2 Hg–S (2.57 Å) bonds per nm², for the two new faces together.", "The slab's two sides differ, so its energy and stress are their means, and any pair of numbers is in the order of the terminations.", "The slab is bare and stoichiometric. A learned potential (PET-OMat) chose its cut and starting positions, from which r²SCAN relaxed it, with its middle held. A reconstruction may have been missed.", "The values leave out spin–orbit coupling.", "The remaining notes are on the crystal's structure and ground state.", "The gap in r²SCAN is typically 20 to 30% too narrow, by our tests."], "structure": {"cell": {"a": 5.724}, "sites": [["Mg", "3c", 0, 0.5, 0.5], ["Hg", "1a", 0, 0, 0], ["S", "4e", 0.2587, 0.2587, 0.2587]], "relaxed_in": "r²SCAN", "starting_structure": "a calculated one, made by putting other elements into a structure from the Materials Project or the Crystallography Open Database and relaxing it with the learned potential PET-OMat", "slab": {"atoms": 40, "thickness_A": 20.2, "surface_cell": {"a": 5.72, "b": 8.09, "gamma": 90.0}}}, "values": {"mean_surface_energy_J_per_m2": 0.56, "ionisation_energy_eV": [6.73, 6.43], "electron_affinity_eV": [4.33, 4.03], "ionisation_energy_hse06_eV": [7.1, 6.82], "electron_affinity_hse06_eV": [4.13, 3.84], "filled_surface_states_above_valence_top_eV": 0.25, "mean_tensile_surface_stress_averaged_over_directions_N_per_m": 0.0, "outer_atoms_move_out_from_slab_middle_A": [{"Hg": -0.42, "S": 0.09, "Mg": -0.41}, {"S": 0.15, "Mg": -0.38}]}, "ground_state": {"method": "r²SCAN", "program": "dft", "energy_above_hull_meV_per_atom": 34, "magnetic_order": "none"}, "run_times": {"this_property": ["The learned potential PET-OMat, first guess at the structure, which DFT may not use (8 atoms): 8 s on 4 vCPUs (AMD EPYC).", "The learned potential PET-OMat, screening and relaxations of candidate slabs, 3 runs (at most 128 atoms): from 59 s (1 face) to 3.9 min (9 faces) on 16 vCPUs (Intel Xeon), summing to 6.2 min.", "r²SCAN single point, 7 runs (cell with vacuum): from 16 s (40 atoms, 12 k-points) to 1.9 min (48 atoms, 50 k-points) on 16 vCPUs, summing to 5.0 min.", "r²SCAN single point, 11 runs: from 8 s (8 atoms, 72 k-points) to 71 s (8 atoms, 1,300 k-points) on 4 vCPUs (AMD EPYC), summing to 5.1 min.", "r²SCAN relaxation in a fixed cell, 6 runs (cell with vacuum): from 10 s (24 atoms, 6 k-points, 5 steps) to 86 s (96 atoms, 4 k-points, 7 steps) on 16 vCPUs (AMD EPYC), summing to 3.4 min.", "r²SCAN single point with band energies, 3 runs (cell with vacuum): from 29 s (32 atoms, 16 k-points, bands at 24 k-points) to 2.0 min (96 atoms, 4 k-points, bands at 12 k-points) on 16 vCPUs (AMD EPYC), summing to 3.3 min.", "r²SCAN single point with band energies (8 atoms, 54 k-points, bands at 1 k-point): 6 s on 4 vCPUs (AMD EPYC).", "HSE06 single point with band energies (8 atoms, 54 k-points, bands at 2 k-points): 14 s on 16 vCPUs (AMD EPYC).", "HSE06 single point, 3 runs (cell with vacuum): from 23 s (24 atoms, 9 k-points) to 1.7 min (64 atoms, 2 k-points) on 16 vCPUs (AMD EPYC), summing to 2.6 min.", "Together these used 5.9 vCPU-hours.", "These runs were for 4 cuts of its faces together."]}}